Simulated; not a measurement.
{"formula": "Mg2Ni", "space_group": "P6_222", "property": "relaxed structure and formation energy", "method": {"name": "r²SCAN", "program": "dft", "known_error": "On alloys and other crystals with few anions or none in our tests, it missed measured formation enthalpies by 0.05 eV per atom and volumes by 1.5% on average. Its competing phases and elements may have used one too. Put on one zero, their energies agreed within 0.13 meV per atom in nine of ten, but about one magnetic run in fifty ended in another state."}, "notes": ["A learned potential took the relaxation's first steps, and DFT finished it. No distortion of lower symmetry was looked for, except any that an order of spins or orbitals brings, so the crystal may be unstable against one.", "The hull is built from a list of measured and predicted phases of these elements, in the same method. Most of those were relaxed by a learned potential and then loosely by DFT, which in a few left the potential's cell as it was.", "In our tests the cohesive energies of 22 transition metals missed by 0.4 eV per atom on average, and a compound carries its elements' errors in proportion.", "The states at the Fermi level are averaged over about 0.1 eV.", "A label such as Mg1 counts that element's sites, in the structure's order.", "The formation energy is relative to hcp Mg and ferromagnetic fcc Ni."], "values": {"formation_energy_eV_per_atom": -0.123, "energy_above_hull_meV_per_atom": 0, "cohesive_energy_eV_per_atom": 2.81, "band_gap_eV": 0.0, "states_at_fermi_level_per_eV_per_atom": 0.47, "unenhanced_sommerfeld_coefficient_mJ_per_K2_per_mol_of_atoms": 1.1, "density_g_per_cm3": 3.55, "volume_Å3_per_atom": 16.72, "magnetic_order": "none", "dimensions_of_bonding": 3, "is_polar": false, "nearest_neighbours_Å": {"Ni–Ni": 2.58, "Mg–Ni": 2.63}, "neighbours": {"Mg1": "4 Ni at 2.66 Å and 11 Mg at 2.90 to 3.36 Å", "Mg2": "4 Ni (2 at 2.63 and 2 at 2.65 Å) and 11 Mg at 2.93 to 3.36 Å", "Ni1": "2 Ni at 2.58 Å and 8 Mg (4 at 2.63 and 4 at 2.66 Å)", "Ni2": "2 Ni at 2.58 Å and 8 Mg (4 at 2.65 and 4 at 2.66 Å)"}, "lowest_mixture_of_other_formulas": [{"formula": "MgNi", "space_group": "Fd-3m", "share_of_atoms": 0.667, "formation_energy_eV_per_atom": -0.138, "structure_is_by_analogy": true}, {"formula": "Mg", "share_of_atoms": 0.333}], "energy_above_that_mixture_meV_per_atom": -31}, "measured": ["Measured at an unlisted temperature: a = 5.205 Å and c = 13.236 Å (Soubeyroux et al., Materials Research Bulletin, 1984; COD 1008171). The relaxed volume is 3.1% smaller. In the measured cell, the relaxed fractional coordinates put every atom within 0.03 Å of its measured place.", "The measured enthalpy of formation is −0.137 eV per atom, by calorimetry, taken here to be of the form with space group P6_222 (quoted by Mezbahul-Islam et al., Journal of Materials, 2014).", "The measured linear thermal expansion is 23.8 × 10⁻⁶/K, from 293 to 573 K, by dilatometry, on a polycrystal (Chen et al., National Science Review, 2025). Expansion usually quickens as a crystal warms, so a value that takes in higher temperatures tends to lie above the one at 300 K.", "A measured enthalpy of formation is usually for about 298 K, and from the elements in their standard states. It includes zero-point motion and the heat that the compound and its elements take up from 0 K, which a calculated formation energy leaves out.", "Measured: density 3.43 g/cm³ (hexagonal, calculated from unit cell).", "Measured: density 3.46 g/cm³ (Mg2Ni type).", "Measured: formation enthalpy -36.3 kJ/mol (calorimetry).", "Measured: formation enthalpy -51.9 kJ/mol.", "Measured: formation enthalpy -39.57 kJ/mol (calorimetry).", "Measured: volume 17.25 Å³/atom (diffraction)."], "structure": {"cell": {"a": 5.152, "c": 13.095}, "sites": [["Mg", "6f", 0.5, 0, 0.1157], ["Mg", "6i", 0.1644, 0.3288, 0], ["Ni", "3b", 0, 0, 0.5], ["Ni", "3d", 0.5, 0, 0.5]], "relaxed_in": "r²SCAN", "before_relaxation": {"source": "a measured one from the Crystallography Open Database", "space_group": "P6_222", "cell": {"a": 5.205, "c": 13.236}, "sites": [["Mg", "6f", 0.5, 0, 0.1173], ["Mg", "6i", 0.163, 0.326, 0], ["Ni", "3b", 0, 0, 0.5], ["Ni", "3d", 0.5, 0, 0.5]]}}, "notes_on_the_results": {"notes": ["Another structure of this formula, one from the Materials Project in space group I4/mcm, lies 5 meV per atom above the crystal, which counts as a tie, and has nearly the same volume.", "The relaxed crystal is itself among the listed phases, one from the Materials Project, and the Materials Project or the COD lists a sample in its space group.", "No lower state came from starting with parallel or opposed spins."]}, "run_times": {"relaxation_and_ground_state": ["r²SCAN single point, 9 runs (18 atoms): from 12 s (147 k-points, light settings) to 34 s (147 k-points, spin-polarised, light settings) on 4 vCPUs (AMD EPYC), summing to 3.5 min.", "r²SCAN single point, 6 runs: from 17 s (18 atoms, 400 k-points) to 85 s (36 atoms, 98 k-points, spin-polarised, light settings) on 16 vCPUs, summing to 4.6 min.", "r²SCAN relaxation (18 atoms, 147 k-points, 4 steps): 14 s on 16 vCPUs (AMD EPYC).", "r²SCAN single point with band energies (18 atoms, 192 k-points, bands at 87 k-points): 23 s on 16 vCPUs (AMD EPYC).", "Together these used 98 vCPU-minutes."]}}